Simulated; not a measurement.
{"formula": "YBi3Ru4O14", "space_group": "R-3m", "property": "magnetic moments under pressure", "method": {"name": "r²SCAN, from cells of slightly less and more volume with the shape and atoms relaxed, at 0 K", "program": "dft", "known_error": "In our tests of r²SCAN on three strongly magnetic metals, the net moment's fall with pressure was within 12% of the measured one in two of them, but three times too small in YFe₂, and in 29 crystals whose d ln m/d ln V was 1 or more, another meta-GGA found no magnetic order in half, and typically differed by a factor of two in the rest."}, "notes": ["The values leave out spin–orbit coupling.", "The remaining notes are on the crystal's structure and ground state.", "Without a U, r²SCAN can turn an insulating oxide or halide with moments into a metal.", "The magnetic orders were compared without spin–orbit coupling, which is strong on Ru, and can change which is lowest.", "r²SCAN can give a metal moments that are too large, or that the real one lacks, and can choose the wrong order."], "caution": "The crystal's structure or ground state is in some doubt; see the notes after the results.", "values": {"log_moment_slope_with_log_volume": 1.35, "hydrostatic_bulk_modulus_GPa": 192}, "structure": {"cell": {"a": 7.245, "c": 17.956}, "sites": [["Y", "3a", 0, 0, 0], ["Bi", "9d", 0.5, 0, 0.5], ["Ru", "3b", 0, 0, 0.5], ["Ru", "9e", 0.5, 0, 0], ["O", "6c", 0, 0, 0.1201], ["O", "18h", 0.1357, 0.8643, 0.4428], ["O", "18h", 0.1377, 0.8623, 0.6934]], "relaxed_in": "r²SCAN", "starting_structure": "a calculated one from the Materials Project"}, "ground_state": {"method": "r²SCAN", "program": "dft", "energy_above_hull_meV_per_atom": 8, "magnetic_order": "ferrimagnetic", "kind_of_order_is_decided_in_this_method": false}, "notes_on_the_results": {"notes": ["With 2% less and more volume (steps of 0.02 in ln V), and the shape and atoms relaxed, in the same magnetic order, the pressure changes by +3.99 and −3.68 GPa, which is a bulk modulus of 192 GPa. Each 1% of volume changes a by 0.34% and c by 0.32%.", "The integral of the spin density's size, which is 0.29 μB per atom, changes by −2.88% when squeezed and by +2.51% when stretched, so d ln m/d ln V is 1.35. The net moment changes by +0.061 and −0.063 μB per formula unit.", "The remaining notes are on the crystal's structure and ground state.", "The magnetic order is undecided, since the lowest states are too close to rank with confidence.", "A distortion to a lower symmetry shifts atoms by up to 0.02 Å, which is averaged out in the structure that is given."]}, "run_times": {"this_property": ["r²SCAN relaxation in a fixed cell, 9 runs (22 atoms, 7×7×7 k-mesh, spin-polarised): from 2.8 min (1 step) to 7.0 min (4 steps) on 16 vCPUs (Intel Xeon), summing to 42 min."]}}